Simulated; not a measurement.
{"series": "O going under TiSi(210)", "what_changes": "the coverage", "about": "These values are gathered from the members' own records, and the series may have further members that aren't given here. A pair of members is compared in the methods that have both. The methods disagree on it if two put it in opposite orders, each by more than any stated margin, and it's otherwise too close to tell if one is within that margin. Signs are counted likewise. A percentage is null where the mean size is within the margin. Agreement between methods doesn't show that they're right.", "quantities": [{"quantity": "the shallow state's energy over that on the face, in eV", "methods_and_checks": ["Plane-wave PAW DFT in VASP 6.6.1, with its usual datasets at 450 eV. rev-vdW-DF2 made the structures, from the proposals of the learned potential PET-MAD. RPBE, BEEF-vdW and r²SCAN+rVV10 are single points on those, with all lengths scaled to each one's own lattice. The face is an ideal one, in a small cell with no other defect, and energies are electronic unless they say otherwise. The shallow zone is the first 2 to 3 Å under the face, and the deep one the next as many. The values are for one atom going under, while any others stay on the face. Our check against measurements, mostly quoted ones, had only lone atoms in pure metals, with no halogen and only two on a lattice site. It added the interstitials' zero-point energies. For the deepest H's energy against the enthalpy of solution in the bulk, in 14 cases (H), rev-vdW-DF2 was off by a mean 0.11 eV (24% of their mean size), and by 21% in the changes between them, which met our mark. The first figure is 42% in RPBE, 52% in BEEF-vdW and 23% in r²SCAN+rVV10. For the face's state against the deepest, beside the enthalpy of segregation, in 15 cases (C, S, Si and H), rev-vdW-DF2 was off by a mean 0.29 eV (23% of their mean size), and by 56% in the changes between them, which missed our mark. The first figure is 25% in RPBE, 25% in BEEF-vdW and 30% in r²SCAN+rVV10. Those on a lattice site were off by 0.70 eV (50%) and 0.75 eV (79%), against measurements that we had marked beforehand as weak. For the barriers against measured ones, most of which are of diffusion in the bulk and were set beside the inner hop's, in 15 cases (C, H, N and O), rev-vdW-DF2 was off by a mean 0.24 eV (18% of their mean size), and by 34% in the changes between them, which missed our mark. The first figure is 17% in RPBE, 19% in BEEF-vdW and 19% in r²SCAN+rVV10."], "members": [{"member": "1.0 on each nm²", "note": "The shallow state has one of the film's atoms 1.2 Å off its site, so its energy includes that rearrangement.", "rev-vdW-DF2": 1.32, "RPBE": 1.6, "BEEF-vdW": 1.56, "r²SCAN+rVV10": 1.51}, {"member": "5.1 on each nm²", "rev-vdW-DF2": 1.17, "RPBE": 1.42, "BEEF-vdW": 1.38, "r²SCAN+rVV10": 1.4}, {"member": "10.3 on each nm²", "rev-vdW-DF2": -0.31, "RPBE": -0.14, "BEEF-vdW": -0.28, "r²SCAN+rVV10": -0.29}], "agreement": {"margin": 0.05, "all methods": {"on_each_member's_sign": {"agree": 3, "disagree": 0}, "on_each_pair's_order": {"agree": 3, "disagree": 0}}, "RPBE against rev-vdW-DF2": {"on_each_member's_sign": {"agree": 3, "disagree": 0}, "on_each_pair's_order": {"agree": 3, "disagree": 0}, "mean_difference": 0.233, "mean_absolute_difference_as_percent_of_the_mean_size": 25.0, "mean_absolute_difference_in_changes_between_members_as_percent_of_their_mean_size": 6.7}, "BEEF-vdW against rev-vdW-DF2": {"on_each_member's_sign": {"agree": 3, "disagree": 0}, "on_each_pair's_order": {"agree": 3, "disagree": 0}, "mean_difference": 0.16, "mean_absolute_difference_as_percent_of_the_mean_size": 17.1, "mean_absolute_difference_in_changes_between_members_as_percent_of_their_mean_size": 12.9}, "r²SCAN+rVV10 against rev-vdW-DF2": {"on_each_member's_sign": {"agree": 3, "disagree": 0}, "on_each_pair's_order": {"agree": 3, "disagree": 0}, "mean_difference": 0.147, "mean_absolute_difference_as_percent_of_the_mean_size": 15.7, "mean_absolute_difference_in_changes_between_members_as_percent_of_their_mean_size": 12.9}}}, {"quantity": "the deep state's energy over that on the face, in eV", "methods_and_checks": ["Plane-wave PAW DFT in VASP 6.6.1, with its usual datasets at 450 eV. rev-vdW-DF2 made the structures, from the proposals of the learned potential PET-MAD. RPBE, BEEF-vdW and r²SCAN+rVV10 are single points on those, with all lengths scaled to each one's own lattice. The face is an ideal one, in a small cell with no other defect, and energies are electronic unless they say otherwise. The shallow zone is the first 2 to 3 Å under the face, and the deep one the next as many. The values are for one atom going under, while any others stay on the face. Our check against measurements, mostly quoted ones, had only lone atoms in pure metals, with no halogen and only two on a lattice site. It added the interstitials' zero-point energies. For the deepest H's energy against the enthalpy of solution in the bulk, in 14 cases (H), rev-vdW-DF2 was off by a mean 0.11 eV (24% of their mean size), and by 21% in the changes between them, which met our mark. The first figure is 42% in RPBE, 52% in BEEF-vdW and 23% in r²SCAN+rVV10. For the face's state against the deepest, beside the enthalpy of segregation, in 15 cases (C, S, Si and H), rev-vdW-DF2 was off by a mean 0.29 eV (23% of their mean size), and by 56% in the changes between them, which missed our mark. The first figure is 25% in RPBE, 25% in BEEF-vdW and 30% in r²SCAN+rVV10. Those on a lattice site were off by 0.70 eV (50%) and 0.75 eV (79%), against measurements that we had marked beforehand as weak. For the barriers against measured ones, most of which are of diffusion in the bulk and were set beside the inner hop's, in 15 cases (C, H, N and O), rev-vdW-DF2 was off by a mean 0.24 eV (18% of their mean size), and by 34% in the changes between them, which missed our mark. The first figure is 17% in RPBE, 19% in BEEF-vdW and 19% in r²SCAN+rVV10."], "members": [{"member": "1.0 on each nm²", "note": "The shallow state has one of the film's atoms 1.2 Å off its site, so its energy includes that rearrangement.", "rev-vdW-DF2": 2.16, "RPBE": 2.39, "BEEF-vdW": 2.4, "r²SCAN+rVV10": 2.39}, {"member": "5.1 on each nm²", "rev-vdW-DF2": 1.87, "RPBE": 2.1, "BEEF-vdW": 2.09, "r²SCAN+rVV10": 2.14}, {"member": "10.3 on each nm²", "rev-vdW-DF2": 1.83, "RPBE": 2.02, "BEEF-vdW": 2.06, "r²SCAN+rVV10": 2.19}], "agreement": {"margin": 0.05, "all methods": {"on_each_member's_sign": {"agree": 3, "disagree": 0}, "on_each_pair's_order": {"agree": 2, "disagree": 0, "too_close_to_tell": 1}}, "RPBE against rev-vdW-DF2": {"on_each_member's_sign": {"agree": 3, "disagree": 0}, "on_each_pair's_order": {"agree": 2, "disagree": 0, "too_close_to_tell": 1}, "mean_difference": 0.217, "mean_absolute_difference_as_percent_of_the_mean_size": 11.1, "mean_absolute_difference_in_changes_between_members_as_percent_of_their_mean_size": 12.1}, "BEEF-vdW against rev-vdW-DF2": {"on_each_member's_sign": {"agree": 3, "disagree": 0}, "on_each_pair's_order": {"agree": 2, "disagree": 0, "too_close_to_tell": 1}, "mean_difference": 0.23, "mean_absolute_difference_as_percent_of_the_mean_size": 11.8, "mean_absolute_difference_in_changes_between_members_as_percent_of_their_mean_size": 6.1}, "r²SCAN+rVV10 against rev-vdW-DF2": {"on_each_member's_sign": {"agree": 3, "disagree": 0}, "on_each_pair's_order": {"agree": 2, "disagree": 0, "too_close_to_tell": 1}, "mean_difference": 0.287, "mean_absolute_difference_as_percent_of_the_mean_size": 14.7, "mean_absolute_difference_in_changes_between_members_as_percent_of_their_mean_size": 39.4}}}, {"quantity": "the barrier from the face to the shallow state, in eV", "methods_and_checks": ["Plane-wave PAW DFT in VASP 6.6.1, with its usual datasets at 450 eV. rev-vdW-DF2 made the structures, from the proposals of the learned potential PET-MAD. RPBE, BEEF-vdW and r²SCAN+rVV10 are single points on those, with all lengths scaled to each one's own lattice. The face is an ideal one, in a small cell with no other defect, and energies are electronic unless they say otherwise. The shallow zone is the first 2 to 3 Å under the face, and the deep one the next as many. The values are for one atom going under, while any others stay on the face. Our check against measurements, mostly quoted ones, had only lone atoms in pure metals, with no halogen and only two on a lattice site. It added the interstitials' zero-point energies. For the deepest H's energy against the enthalpy of solution in the bulk, in 14 cases (H), rev-vdW-DF2 was off by a mean 0.11 eV (24% of their mean size), and by 21% in the changes between them, which met our mark. The first figure is 42% in RPBE, 52% in BEEF-vdW and 23% in r²SCAN+rVV10. For the face's state against the deepest, beside the enthalpy of segregation, in 15 cases (C, S, Si and H), rev-vdW-DF2 was off by a mean 0.29 eV (23% of their mean size), and by 56% in the changes between them, which missed our mark. The first figure is 25% in RPBE, 25% in BEEF-vdW and 30% in r²SCAN+rVV10. Those on a lattice site were off by 0.70 eV (50%) and 0.75 eV (79%), against measurements that we had marked beforehand as weak. For the barriers against measured ones, most of which are of diffusion in the bulk and were set beside the inner hop's, in 15 cases (C, H, N and O), rev-vdW-DF2 was off by a mean 0.24 eV (18% of their mean size), and by 34% in the changes between them, which missed our mark. The first figure is 17% in RPBE, 19% in BEEF-vdW and 19% in r²SCAN+rVV10."], "members": [{"member": "1.0 on each nm²", "note": "The shallow state has one of the film's atoms 1.2 Å off its site, so its energy includes that rearrangement.", "rev-vdW-DF2": 1.98, "RPBE": 2.07, "BEEF-vdW": 2.1, "r²SCAN+rVV10": 2.13}, {"member": "5.1 on each nm²", "rev-vdW-DF2": 1.69, "RPBE": 1.94, "BEEF-vdW": 1.87, "r²SCAN+rVV10": 1.94}, {"member": "10.3 on each nm²", "rev-vdW-DF2": 0.67, "RPBE": 0.67, "BEEF-vdW": 0.65, "r²SCAN+rVV10": 0.84}], "agreement": {"margin": 0.05, "all methods": {"on_each_member's_sign": {"agree": 3, "disagree": 0}, "on_each_pair's_order": {"agree": 3, "disagree": 0}}, "RPBE against rev-vdW-DF2": {"on_each_member's_sign": {"agree": 3, "disagree": 0}, "on_each_pair's_order": {"agree": 3, "disagree": 0}, "mean_difference": 0.113, "mean_absolute_difference_as_percent_of_the_mean_size": 7.8, "mean_absolute_difference_in_changes_between_members_as_percent_of_their_mean_size": 19.1}, "BEEF-vdW against rev-vdW-DF2": {"on_each_member's_sign": {"agree": 3, "disagree": 0}, "on_each_pair's_order": {"agree": 3, "disagree": 0}, "mean_difference": 0.0933, "mean_absolute_difference_as_percent_of_the_mean_size": 7.4, "mean_absolute_difference_in_changes_between_members_as_percent_of_their_mean_size": 15.3}, "r²SCAN+rVV10 against rev-vdW-DF2": {"on_each_member's_sign": {"agree": 3, "disagree": 0}, "on_each_pair's_order": {"agree": 3, "disagree": 0}, "mean_difference": 0.19, "mean_absolute_difference_as_percent_of_the_mean_size": 13.1, "mean_absolute_difference_in_changes_between_members_as_percent_of_their_mean_size": 7.6}}}, {"quantity": "the barrier from the shallow state to the deep state, in eV", "methods_and_checks": ["Plane-wave PAW DFT in VASP 6.6.1, with its usual datasets at 450 eV. rev-vdW-DF2 made the structures, from the proposals of the learned potential PET-MAD. RPBE, BEEF-vdW and r²SCAN+rVV10 are single points on those, with all lengths scaled to each one's own lattice. The face is an ideal one, in a small cell with no other defect, and energies are electronic unless they say otherwise. The shallow zone is the first 2 to 3 Å under the face, and the deep one the next as many. The values are for one atom going under, while any others stay on the face. Our check against measurements, mostly quoted ones, had only lone atoms in pure metals, with no halogen and only two on a lattice site. It added the interstitials' zero-point energies. For the deepest H's energy against the enthalpy of solution in the bulk, in 14 cases (H), rev-vdW-DF2 was off by a mean 0.11 eV (24% of their mean size), and by 21% in the changes between them, which met our mark. The first figure is 42% in RPBE, 52% in BEEF-vdW and 23% in r²SCAN+rVV10. For the face's state against the deepest, beside the enthalpy of segregation, in 15 cases (C, S, Si and H), rev-vdW-DF2 was off by a mean 0.29 eV (23% of their mean size), and by 56% in the changes between them, which missed our mark. The first figure is 25% in RPBE, 25% in BEEF-vdW and 30% in r²SCAN+rVV10. Those on a lattice site were off by 0.70 eV (50%) and 0.75 eV (79%), against measurements that we had marked beforehand as weak. For the barriers against measured ones, most of which are of diffusion in the bulk and were set beside the inner hop's, in 15 cases (C, H, N and O), rev-vdW-DF2 was off by a mean 0.24 eV (18% of their mean size), and by 34% in the changes between them, which missed our mark. The first figure is 17% in RPBE, 19% in BEEF-vdW and 19% in r²SCAN+rVV10."], "members": [{"member": "1.0 on each nm²", "note": "The shallow state has one of the film's atoms 1.2 Å off its site, so its energy includes that rearrangement.", "rev-vdW-DF2": 1.23, "RPBE": 1.09, "BEEF-vdW": 1.18, "r²SCAN+rVV10": 1.19}, {"member": "10.3 on each nm²", "rev-vdW-DF2": 2.8, "RPBE": 2.79, "BEEF-vdW": 2.9, "r²SCAN+rVV10": 3.05}], "agreement": {"margin": 0.05, "all methods": {"on_each_member's_sign": {"agree": 2, "disagree": 0}, "on_each_pair's_order": {"agree": 1, "disagree": 0}}, "RPBE against rev-vdW-DF2": {"on_each_member's_sign": {"agree": 2, "disagree": 0}, "on_each_pair's_order": {"agree": 1, "disagree": 0}, "mean_difference": -0.075, "mean_absolute_difference_as_percent_of_the_mean_size": 3.7, "mean_absolute_difference_in_changes_between_members_as_percent_of_their_mean_size": 8.3}, "BEEF-vdW against rev-vdW-DF2": {"on_each_member's_sign": {"agree": 2, "disagree": 0}, "on_each_pair's_order": {"agree": 1, "disagree": 0}, "mean_difference": 0.025, "mean_absolute_difference_as_percent_of_the_mean_size": 3.7, "mean_absolute_difference_in_changes_between_members_as_percent_of_their_mean_size": 9.6}, "r²SCAN+rVV10 against rev-vdW-DF2": {"on_each_member's_sign": {"agree": 2, "disagree": 0}, "on_each_pair's_order": {"agree": 1, "disagree": 0}, "mean_difference": 0.105, "mean_absolute_difference_as_percent_of_the_mean_size": 7.2, "mean_absolute_difference_in_changes_between_members_as_percent_of_their_mean_size": 18.5}}}]}